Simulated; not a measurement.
{"formula": "MnWO4", "space_group": "P2/c", "property": "the elastic constants, and the bulk, shear and Young's moduli, in a hybrid", "method": {"name": "small strains in a hybrid, starting from the crystal as relaxed in HSEsol", "program": "dft", "run_in": "HSEsol", "as_run": ["The DFT code strained the relaxed crystal in HSEsol. Its stresses aren't corrected for its coarse k-mesh, since r²SCAN may not hold this insulator's state."], "in_general": "The crystal is strained slightly along each independent direction, in the hybrid that relaxed it and its own magnetic order. Each cell's atoms are relaxed on a coarse k-mesh, and r²SCAN's change of stress on a fine one corrects for that, except in a magnetic or correlated insulator, or where a strain nearly closes r²SCAN's gap. The moduli are Hill's means at 0 K. The DFT code relaxes the crystal and each strained cell's atoms, and gives the stresses. Our own scripts combine them and fit the constants."}, "caution": "Some of these results are doubtful; see the notes after them.", "values": {"bulk_modulus_in_GPa": 147, "shear_modulus_in_GPa": 57, "Young's_modulus_in_GPa": 151}, "structure": {"cell": {"a": 4.778, "b": 5.717, "c": 4.945, "beta": 91.09}, "sites": [["Mn", "2e", 0, 0.1822, 0.25], ["W", "2f", 0.5, 0.6797, 0.25], ["O", "4g", 0.2478, 0.1265, 0.605], ["O", "4g", 0.2898, 0.3971, 0.0586]], "relaxed_in": "HSEsol", "starting_structure": "a measured one from the Crystallography Open Database"}, "notes_on_the_results": {"notes": ["The DFT code strained the relaxed crystal in HSEsol. Its stresses aren't corrected for its coarse k-mesh, since r²SCAN may not hold this insulator's state.", "Elastic constants in GPa (atoms relaxed under strains of about 1%, x along a and y in the plane of a and b): C₁₁ = 218, C₁₂ = 103, C₁₃ = 117, C₂₂ = 195, C₂₃ = 101, C₃₃ = 283, C₄₄ = 68.4, C₅₅ = 74.4, C₆₆ = 35.6, C₁₅ = 7.1, C₂₅ = −8.8, C₃₅ = 18.6, C₄₆ = −14.3.", "A polycrystal, by Hill's mean: bulk modulus 147 GPa, shear modulus 56.8 GPa, Young's modulus 151 GPa, Poisson's ratio 0.33."]}, "run_times": {"this_calculation": ["HSEsol relaxation in a fixed cell for the elastic constants, 9 runs (24 atoms, 24 k-points, spin-polarised): from 12 min (8 steps) to 21 min (10 steps) on 16 vCPUs, summing to 2.6 h."]}}